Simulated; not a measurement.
{"material": "amorphous SiO₂/largely crystalline HfO₂ with an oxide layer of 75% Ag and 25% Sr", "family": "dipole layers between amorphous silica and largely crystalline hafnia", "design": {"dopant": "Ag", "codopant": "Sr", "share": 25}, "added_cations_1e14_per_cm2": {"Ag": 5.44, "Sr": 1.81}, "method": "Learned potentials made this structure. NEP89 quenched the two films, and PET-MAD relaxed them, and then, with every mass set to 25 u, melted the middle of the stack at 5000 K, held it at 3200 K for 4.5 ps, cooled it to 1400 K in 9 ps and then to 100 K, and relaxed it. r²SCAN at 500 eV (PAW, Γ point, dipole correction) then relaxed it for up to 12 steps, towards 0.12 eV/Å. Atoms tagged 0 stayed where the potentials put them, and those tagged 2 moved as one body. The undoped stacks' and crystalline oxides' values were calculated beforehand in the DFT code, with the same PAW files. A threshold shift is the vacuum step of a blank, which is the same stack with a layer of HfO₂, less this stack's.", "check_against_measurements": "This method missed its check: for six elements, differences between mean shifts were 0.32 V off, where 0.25 was allowed and predicting no change gives 0.44. That supports a large change's direction, and not its size. The other quantities are unchecked. No measured shift was compared for Ag. Measured with Sr alone, in other stacks: the most negative of five caps of unknown dose (Kirsch et al., Applied Physics Letters, 2008), whose shifts were 0.25 to 0.6 V in size (Sivasubramani et al., VLSI Symposium 2007).", "limits": "There is no silicon channel, gate metal or fixed charge, and the layer was put at the interface by hand. The potentials have no explicit long-range electrostatics. PET-MAD's energies favour large dipoles more than r²SCAN's do, so it probably exaggerates differences between layers. The slab's free faces can set its gap. The melt's height is fixed by an assumed volume for each oxide, which the added thickness mostly repeats.", "note": "This is one small glass. Its step scatters from glass to glass by 0.6 to 1.2 V, depending on the layer, so only the mean of many is a prediction. A state's shares are as the DFT code divides it among the atoms, and another division would give other shares.", "zero_of_the_shifts": "The blank only adds HfO₂ to HfO₂, which should shift nothing, yet its vacuum step lies 0.26 ± 0.05 V from that of the stack with no layer, for an unknown cause. So the zero of these shifts is unsure by about that much, and those from the blank were mostly more negative than the measured ones.", "threshold_shift_of_all_cells_V": {"mean": -1.051, "standard_error": 0.075, "cells": 123, "mean_from_the_stack_with_no_layer": -0.787}, "r2SCAN": {"vacuum_step_hafnia_less_silica_eV": 0.521, "slab_gap_eV": 1.773, "highest_filled_state_shares": {"O": 0.43, "Si": 0.0, "Hf": 0.03, "Ag": 0.53, "Sr": 0.0}, "lowest_empty_state_shares": {"O": 0.35, "Si": 0.03, "Hf": 0.03, "Ag": 0.59, "Sr": 0.01}, "threshold_shift_V": -1.751, "largest_force_left_eV_per_angstrom": 0.238, "dopants": {"Ag": {"effective_coordination_number": 2.51, "oxygen_bond_angstrom": 2.243, "share_of_its_oxygens_on_Si": 0.18, "share_of_its_oxygens_on_Hf": 0.82}, "Sr": {"effective_coordination_number": 5.24, "oxygen_bond_angstrom": 2.498, "share_of_its_oxygens_on_Si": 0.27, "share_of_its_oxygens_on_Hf": 0.73}}, "Si_O_Si_bridges": 46, "oxygens_on_one_Si": 3, "O_O_bonds": 0}, "structure_from_the_learned_potentials": {"cell_angstrom": [10.5, 10.5, 29.0], "elements": "O Si O O Si Si O O O O O Si O Si O Si O O Si O O O O Si Si O Si O Si O Si O O O Si Si O O Si O O O Si O Si O Si Si Si O O O Si Si O O O Si O O O O O O O Si O O O O O O O O O Hf Hf O O O O O O O O Hf O O O O O O O Hf O O O O O O Hf Hf O O O O Hf O Hf Hf O O O Hf Hf O O O O Hf O O O Hf O Hf O O O Hf Hf Hf O Hf O Hf O Hf Hf Hf Hf O O Hf O Ag Ag Ag Ag O O Ag Sr O Ag Sr O", "tags": "1000001100100110001011011011110010101011100100010011000011100010000010102122111222221221122212122111122111111221111212211121222222222211112211111111111111111", "positions_angstrom": [[8.31, 9.527, 9.796], [5.124, 1.172, 6.396], [5.323, 3.706, 8.734], [8.865, 1.651, 6.098], [7.66, 2.62, 6.617], [10.136, 1.412, 7.069], [7.338, 1.586, 12.623], [3.602, 0.608, 10.491], [8.237, 4.099, 6.365], [4.528, 6.225, 8.74], [10.138, 9.493, 11.859], [8.641, 9.618, 8.225], [7.549, 8.554, 5.374], [3.234, 1.242, 11.947], [2.8, 2.776, 11.968], [0.167, 6.698, 8.76], [8.772, 8.165, 7.523], [3.753, 8.69, 9.201], [2.914, 9.987, 9.533], [9.89, 0.076, 7.947], [9.563, 2.789, 13.406], [4.705, 1.099, 12.685], [0.75, 8.021, 7.963], [9.831, 7.88, 11.638], [0.857, 10.369, 11.317], [2.434, 0.303, 8.259], [7.253, 8.748, 10.765], [8.188, 7.829, 11.721], [2.144, 4.071, 11.222], [3.27, 4.48, 10.137], [5.025, 7.752, 8.784], [9.002, 6.321, 5.555], [6.087, 1.775, 10.45], [10.246, 2.674, 8.097], [8.673, 2.375, 12.232], [6.013, 2.256, 8.93], [0.377, 1.122, 10.394], [3.163, 4.462, 7.336], [10.353, 2.537, 9.783], [1.724, 5.105, 12.363], [6.422, 9.855, 11.625], [3.552, 1.296, 6.015], [1.809, 5.321, 7.034], [1.912, 0.41, 12.471], [9.44, 5.14, 6.583], [1.423, 5.681, 8.587], [2.34, 0.419, 6.649], [1.157, 6.088, 13.59], [8.935, 7.883, 5.915], [7.305, 10.165, 7.501], [1.675, 9.378, 10.358], [0.137, 5.441, 14.673], [4.047, 4.688, 8.728], [1.264, 8.144, 6.414], [5.156, 1.198, 8.033], [0.493, 4.634, 6.314], [6.196, 7.899, 9.902], [6.073, 0.914, 11.807], [8.918, 2.653, 10.669], [9.471, 5.82, 8.061], [0.996, 1.225, 6.244], [10.416, 8.448, 5.511], [0.121, 7.126, 12.781], [2.024, 6.709, 6.168], [6.22, 2.295, 5.905], [6.49, 9.203, 6.453], [7.465, 2.416, 8.222], [5.609, 8.139, 7.308], [10.242, 7.199, 10.218], [2.268, 9.375, 6.127], [0.814, 3.67, 10.358], [5.518, 10.246, 5.718], [4.45, 4.972, 23.576], [5.517, 6.715, 17.986], [6.934, 10.221, 21.809], [8.409, 3.222, 23.195], [9.413, 3.19, 19.482], [5.583, 8.411, 19.977], [9.344, 9.674, 14.858], [1.684, 3.218, 21.81], [4.452, 8.47, 23.573], [6.932, 3.222, 21.813], [9.657, 3.23, 21.608], [4.452, 1.471, 23.573], [0.191, 6.427, 17.874], [5.82, 4.972, 22.103], [4.41, 10.223, 21.616], [5.54, 4.946, 19.896], [8.298, 1.395, 19.639], [1.685, 6.718, 21.812], [2.01, 1.466, 23.623], [9.704, 1.473, 23.562], [5.566, 10.227, 18.081], [0.571, 4.969, 22.095], [8.274, 8.552, 19.594], [7.264, 8.472, 23.624], [2.009, 4.966, 23.625], [0.345, 1.572, 19.939], [3.143, 8.576, 19.223], [5.516, 3.21, 17.997], [1.537, 1.614, 18.062], [0.574, 8.467, 22.093], [4.406, 6.724, 21.618], [2.359, 0.846, 16.368], [2.775, 3.349, 17.923], [0.226, 3.268, 17.825], [6.792, 1.534, 18.257], [8.306, 4.968, 19.67], [6.765, 8.392, 18.247], [0.575, 1.468, 22.092], [7.265, 1.47, 23.623], [8.011, 6.741, 17.897], [6.627, 1.36, 16.025], [9.456, 6.764, 19.435], [4.152, 3.252, 19.489], [2.01, 8.469, 23.623], [3.063, 1.282, 19.357], [6.934, 6.721, 21.813], [1.687, 10.219, 21.807], [1.575, 4.961, 18.385], [8.121, 10.229, 17.678], [2.903, 6.352, 17.753], [9.703, 4.974, 23.569], [9.571, 10.188, 19.46], [9.705, 8.47, 23.564], [8.41, 6.72, 23.196], [4.405, 3.227, 21.618], [9.657, 6.722, 21.608], [7.263, 4.971, 23.626], [3.155, 3.217, 23.202], [8.411, 10.22, 23.193], [5.822, 1.471, 22.102], [9.66, 10.222, 21.608], [3.157, 10.217, 23.199], [0.254, 8.452, 19.928], [6.866, 4.987, 18.212], [5.559, 1.542, 19.969], [4.104, 6.721, 19.435], [3.156, 6.717, 23.202], [5.823, 8.472, 22.101], [4.258, 10.162, 19.58], [8.049, 3.189, 17.893], [2.996, 4.987, 19.88], [7.7, 10.176, 15.765], [0.347, 10.44, 17.942], [4.428, 1.036, 15.996], [6.658, 6.674, 15.374], [0.695, 0.119, 15.236], [3.838, 6.239, 15.692], [0.306, 4.91, 19.986], [6.56, 8.652, 16.048], [9.623, 7.461, 15.183], [1.557, 8.374, 17.438], [7.002, 4.774, 16.063], [5.15, 3.678, 15.692], [9.241, 3.842, 15.696], [2.356, 6.881, 14.274]]}, "structure_after_r2SCAN": {"cell_angstrom": [10.5, 10.5, 29.0], "elements": "O Si O O Si Si O O O O O Si O Si O Si O O Si O O O O Si Si O Si O Si O Si O O O Si Si O O Si O O O Si O Si O Si Si Si O O O Si Si O O O Si O O O O O O O Si O O O O O O O O O Hf Hf O O O O O O O O Hf O O O O O O O Hf O O O O O O Hf Hf O O O O Hf O Hf Hf O O O Hf Hf O O O O Hf O O O Hf O Hf O O O Hf Hf Hf O Hf O Hf O Hf Hf Hf Hf O O Hf O Ag Ag Ag Ag O O Ag Sr O Ag Sr O", "tags": "1000001100100110001011011011110010101011100100010011000011100010000010102122111222221221122212122111122111111221111212211121222222222211112211111111111111111", "positions_angstrom": [[8.303, 9.545, 9.792], [5.124, 1.172, 6.396], [5.323, 3.706, 8.734], [8.865, 1.651, 6.098], [7.66, 2.62, 6.617], [10.136, 1.412, 7.069], [7.338, 1.643, 12.579], [3.608, 0.577, 10.484], [8.237, 4.099, 6.365], [4.528, 6.225, 8.74], [10.137, 9.445, 11.841], [8.641, 9.618, 8.225], [7.549, 8.554, 5.374], [3.229, 1.201, 11.94], [2.795, 2.731, 11.94], [0.167, 6.698, 8.76], [8.772, 8.165, 7.523], [3.753, 8.69, 9.201], [2.899, 9.973, 9.534], [9.89, 0.076, 7.947], [9.873, 2.185, 13.176], [4.704, 1.097, 12.672], [0.75, 8.021, 7.963], [9.81, 7.833, 11.669], [0.842, 10.343, 11.314], [2.434, 0.303, 8.259], [7.258, 8.751, 10.766], [8.162, 7.791, 11.696], [2.162, 4.03, 11.195], [3.278, 4.427, 10.105], [5.025, 7.752, 8.784], [9.002, 6.321, 5.555], [6.072, 1.745, 10.432], [10.246, 2.674, 8.097], [8.775, 2.158, 12.124], [6.013, 2.256, 8.93], [0.366, 1.094, 10.376], [3.163, 4.462, 7.336], [10.362, 2.519, 9.776], [1.849, 5.137, 12.278], [6.452, 9.862, 11.647], [3.552, 1.296, 6.015], [1.809, 5.321, 7.034], [1.926, 0.351, 12.444], [9.44, 5.14, 6.583], [1.423, 5.681, 8.587], [2.34, 0.419, 6.649], [1.051, 5.892, 13.535], [8.935, 7.883, 5.915], [7.305, 10.165, 7.501], [1.648, 9.366, 10.325], [-0.002, 4.953, 14.297], [4.047, 4.688, 8.728], [1.264, 8.144, 6.414], [5.156, 1.198, 8.033], [0.493, 4.634, 6.314], [6.193, 7.921, 9.892], [6.081, 0.923, 11.816], [8.905, 2.65, 10.597], [9.471, 5.82, 8.061], [0.996, 1.225, 6.244], [10.416, 8.448, 5.511], [0.11, 7.002, 12.73], [2.024, 6.709, 6.168], [6.22, 2.295, 5.905], [6.49, 9.203, 6.453], [7.465, 2.416, 8.222], [5.609, 8.139, 7.308], [10.206, 7.202, 10.2], [2.268, 9.375, 6.127], [0.823, 3.649, 10.344], [5.518, 10.246, 5.718], [4.422, 4.033, 23.089], [5.522, 5.778, 17.518], [6.906, 9.282, 21.322], [8.381, 2.282, 22.708], [9.386, 2.26, 19.012], [5.561, 7.481, 19.488], [9.21, 8.855, 14.417], [1.656, 2.279, 21.323], [4.424, 7.531, 23.086], [6.903, 2.283, 21.326], [9.628, 2.291, 21.121], [4.424, 0.532, 23.086], [0.172, 5.465, 17.364], [5.791, 4.033, 21.616], [4.381, 9.284, 21.129], [5.516, 4.01, 19.41], [8.277, 0.461, 19.152], [1.656, 5.779, 21.325], [1.982, 0.527, 23.136], [9.676, 0.534, 23.075], [5.532, 9.291, 17.584], [0.543, 4.03, 21.608], [8.24, 7.599, 19.1], [7.236, 7.534, 23.137], [1.981, 4.027, 23.138], [0.318, 0.637, 19.446], [3.133, 7.633, 18.734], [5.492, 2.296, 17.512], [1.498, 0.664, 17.615], [0.546, 7.528, 21.606], [4.378, 5.784, 21.13], [2.313, -0.163, 15.95], [2.745, 2.401, 17.461], [0.211, 2.345, 17.365], [6.766, 0.614, 17.783], [8.277, 4.063, 19.164], [6.729, 7.47, 17.77], [0.546, 0.528, 21.605], [7.237, 0.531, 23.136], [8.026, 5.828, 17.339], [6.534, 0.468, 15.559], [9.46, 5.838, 18.951], [4.13, 2.307, 19.008], [1.982, 7.53, 23.136], [3.042, 0.334, 18.882], [6.905, 5.782, 21.326], [1.659, 9.28, 21.32], [1.581, 4.024, 17.935], [8.06, 9.294, 17.197], [2.905, 5.397, 17.287], [9.674, 4.035, 23.082], [9.532, 9.238, 18.975], [9.676, 7.531, 23.077], [8.382, 5.78, 22.71], [4.376, 2.288, 21.131], [9.629, 5.783, 21.121], [7.234, 4.032, 23.139], [3.127, 2.278, 22.715], [8.382, 9.281, 22.706], [5.793, 0.532, 21.614], [9.632, 9.283, 21.121], [3.128, 9.278, 22.712], [0.218, 7.506, 19.447], [6.824, 4.046, 17.741], [5.537, 0.608, 19.472], [4.089, 5.784, 18.965], [3.128, 5.778, 22.715], [5.794, 7.533, 21.614], [4.229, 9.218, 19.098], [8.029, 2.27, 17.422], [2.978, 4.049, 19.423], [7.56, 9.272, 15.305], [0.303, 9.485, 17.465], [4.355, 0.116, 15.596], [6.595, 5.719, 14.905], [0.575, -0.756, 14.827], [3.888, 5.41, 15.231], [0.276, 3.99, 19.501], [6.458, 7.698, 15.534], [9.287, 6.626, 15.386], [1.623, 7.46, 16.85], [6.981, 3.826, 15.553], [5.136, 2.732, 15.144], [9.363, 3.185, 15.425], [2.12, 6.631, 14.471]]}, "run_times": ["melt and quench of 2 cells with the learned potential PET-MAD, 64 runs (157 atoms): 2,708 to 5,599 s each on 4 vCPUs (AMD EPYC, Intel Xeon).", "r²SCAN relaxation, 125 runs (157 atoms): 108 to 845 s each on 16 vCPUs (AMD EPYC, Intel Xeon).", "HSE06 single point, 4 runs (157 atoms): 424 to 968 s each on 16 vCPUs (AMD EPYC, Intel Xeon)."]}